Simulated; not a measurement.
{"formula": "K2Ru3O8", "space_group": "C2/m", "property": "Mössbauer parameters", "of": {"nucleus": "99Ru"}, "method": {"name": "r²SCAN", "program": "dft", "known_error": "In our tests its isomer shifts missed 11 measured ones by 0.06 mm/s on average, of a range of 1.9."}, "notes": ["The parameters are for atoms at rest. Velocities are for the γ ray of 89.4 keV. The coupling is eQVzz, for the excited level's tabulated quadrupole moment Q of +231 mb (Stone, IAEA, INDC(NDS)-0833, 2021). A site's number counts its element's sites in the structure's order.", "The hyperfine field rests on the calculated magnetic order, leaves out its orbital and dipolar parts, which can be as large, and isn't given as a value. In our tests on two oxides, with parallel spins, it was 0.9 and 2.9 times the measured one.", "The isomer shift is against Ru metal, from the density at the nucleus by a straight line that is fitted to the measured shifts of 11 sites. Four of those are complex ions, which we calculated in salts of our own choice. We haven't compared this nucleus's calculated couplings with measured ones.", "The gradients are those of the magnetic state, whose order, uneven filling of the orbitals or slight distortion can give a site a gradient or an asymmetry that the structure's symmetry forbids.", "The gradient at Ru depends on how its open d shell is filled, which spin–orbit coupling, left out here, can change. In our tests on four salts of Fe with nearly degenerate d orbitals, the splittings were mostly 1.6 to 3 times too large.", "The remaining notes are on the crystal's structure and ground state.", "r²SCAN can choose the wrong magnetic order, or give one to a crystal that really has none."], "caution": "The crystal's structure or ground state is in some doubt; see the notes after the results.", "structure": {"cell": {"a": 12.583, "b": 6.249, "c": 5.175, "beta": 108.93}, "sites": [["K", "4i", 0.2726, 0, 0.8302], ["Ru", "2a", 0, 0, 0], ["Ru", "4h", 0, 0.2641, 0.5], ["O", "4i", 0.0804, 0, 0.3966], ["O", "4i", 0.4047, 0, 0.5203], ["O", "8j", 0.0837, 0.2167, 0.8799]], "relaxed_in": "r²SCAN", "starting_structure": "a calculated one from the Alexandria database"}, "values": {"sites": {"Ru1": {"isomer_shift_mm_per_s": 0.0, "quadrupole_coupling_mm_per_s": 0.85, "Vzz_1e21_V_per_m2": 11.0, "asymmetry": 0.55, "Vzz_axis": "at 74° to its shortest bond (to O)", "contact_hyperfine_field_T": null}, "Ru2": {"isomer_shift_mm_per_s": -0.14, "quadrupole_coupling_mm_per_s": 0.4, "Vzz_1e21_V_per_m2": 5.19, "asymmetry": 0.32, "Vzz_axis": "at 55° to its shortest bond (to O)", "contact_hyperfine_field_T": null}}, "mean_isomer_shift_mm_per_s": -0.09}, "ground_state": {"method": "r²SCAN", "program": "dft", "energy_above_hull_meV_per_atom": 52, "magnetic_order": "antiferromagnetic"}, "notes_on_the_results": {"notes": ["At Ru1 the calculation gives a contact hyperfine field of size 37.0 T.", "At Ru2 the calculation gives a contact hyperfine field of size 42.1 T.", "By Löwdin's projections, Ru1's d orbitals hold 6.02 electrons, and dxy + dx²−y² − (dxz + dyz)/2 − dz² is 0.00, with z along the axis of Vzz; Ru2's d orbitals hold 6.13 electrons, and dxy + dx²−y² − (dxz + dyz)/2 − dz² is −0.13, with z along the axis of Vzz. These counts move charge from anions to cations, so they compare only between sites with like neighbours, and to about 0.03 electron. A positive imbalance makes Vzz more positive, but uneven p orbitals, which aren't counted, often outweigh it.", "The remaining notes are on the crystal's structure and ground state.", "Without a U, the gap in r²SCAN of a compound with moments on an open d shell can be several times too narrow.", "The ground state leaves out spin–orbit coupling, which is strong on Ru, and can change or remove the moments, and with them the order and any gap."]}, "run_times": {"this_property": ["r²SCAN single point with electric field gradients (26 atoms, 105 k-points, spin-polarised): 43 s on 16 vCPUs (Intel Xeon).", "r²SCAN single point (26 atoms, 105 k-points, spin-polarised): 74 s on 16 vCPUs (Intel Xeon).", "Together these used 31 vCPU-minutes."]}}